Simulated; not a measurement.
{"formula": "Mg2TeSe", "space_group": "P3m1", "property": "point defect", "of": {"defect": "interstitial H"}, "method": {"name": "r²SCAN+rVV10 supercell at one k-point, searched from several starting structures in PBEsol, corrected for its size, and set against HSE06's band edges", "program": "VASP 6.6.1, with our DFT code for the band edges and the permittivity, and pydefect 0.10.1 for the correction", "known_error": "Hydrogen's levels were 0.07 eV from measured ones on average in eight semiconductors; formation energies were 0.5 eV off for Schottky and Frenkel pairs, nearly all in halides, and a like calculation of neutral oxygen vacancies was 0.8 eV off."}, "notes": ["Charges from +1 to −1 were calculated, in a supercell of 48 atoms whose images lie 11.3 Å apart. There, at one mean-value k-point, away from Γ, VASP relaxed eleven defect structures with PBEsol, and then, with r²SCAN+rVV10, the best at each charge that the defect held. A relaxation stops, often at its first step in the second functional, once it is predicted to gain under 4 meV more in the first or 8 meV in the second, and that gain is counted. One that runs out of steps may have up to 50 meV left. The size correction (after Kumagai and Oba) uses a static permittivity of 7.0 to 7.5 by axis.", "H₂ is taken as no richer than at 1000 K and 1 bar, and all else is at 0 K.", "Only its likeliest places were calculated, so a lower one may have been missed. Only the nearest neighbours are listed, so longer bonds may be left out. HSE06 often makes so wide a gap too narrow, by a few tenths of an eV or, in the widest, by over 2 eV, so levels may lie further from one edge or both than is given, and one just inside the true gap may be missed. The edges' error also passes into the formation energies of charged states, and of those with a shallow or localised carrier.", "The remaining notes are on the crystal's structure and ground state.", "The gap in r²SCAN+rVV10 is typically 20 to 30% too narrow, by our tests.", "With spin–orbit coupling a gap in r²SCAN+rVV10 is usually too narrow, so it needn't be nearer the real one than the gap without."], "caution": "The crystal's structure or ground state is in some doubt; see the notes after the results.", "structure": {"cell": {"a": 4.38, "c": 7.116}, "sites": [["Mg", "1a", 0, 0, 0], ["Mg", "1b", "1/3", "2/3", 0.4598], ["Te", "1a", 0, 0, 0.6073], ["Se", "1b", "1/3", "2/3", 0.0989]], "relaxed_in": "r²SCAN+rVV10", "starting_structure": "a calculated one from the Alexandria database"}, "values": {"host_band_gap_eV": 2.67, "stable_charges": [1, -1], "transition_levels": [{"charges": "+1/-1", "above_valence_band_eV": 1.33, "below_conduction_band_eV": 1.34}], "formation_energy_with_fermi_level_at_valence_band_top_eV": {"+1": 0.71, "-1": 3.36}, "formation_energy_with_fermi_level_in_mid_gap_eV": 2.03, "growth_for_these_energies": {"favours_the_defect": "most", "chemical_potentials_from_elements_at_0_K_eV": {"H": -0.71}, "in_equilibrium_with": ["H₂ gas at 1000 K and 1 bar"]}}, "ground_state": {"method": "r²SCAN+rVV10", "program": "our DFT code", "energy_above_hull_meV_per_atom": 35, "magnetic_order": "none"}, "notes_on_the_results": {"notes": ["Aligned by the mean electrostatic potential, HSE06's valence-band top lies 0.28 eV below r²SCAN+rVV10's, and its conduction-band bottom 0.02 eV above r²SCAN+rVV10's, whose gap is 2.36 eV with the supercell's settings. These values leave out spin–orbit coupling, which narrows the ground state's gap by 0.26 eV. Unless it is said below, a deep level stays put while those edges move, so its depth changes by that edge's shift.", "The level (+1/−1) takes more than one electron at once (negative U), and there the charge 0 lies 0.31 eV higher with its hole self-trapped (and its self-interaction taken out).", "At a charge of +1, it has 1 Se at 1.48 Å, and one Mg atom has moved 1.6 Å away from it. At a charge of −1, it has 3 Mg at 2.04 Å.", "The following capture's numbers are only for information, and aren't settled, since one of its two states is never stable. At a charge of 0 the defect can capture an electron from the conduction-band bottom, which frees 1.65 eV. The atoms then move, by 6.1 amu^½ Å in mass-weighted distance, and give 1.15 eV to phonons, so the emission peaks at 0.50 eV. Of that relaxation, 0.15 eV is the correction for the cell's size, mostly for the ions' polarisation beyond it. The motion and its forces are only those within the cell. By the forces that set off that motion, the phonons' mean energy is 39 meV, and so the Huang–Rhys factor is 30. That makes the band 0.50 eV wide at half its height in the cold, and 0.62 eV at 300 K. The two states' parabolas cross 0.06 eV up, which is the classical barrier to capture without light. Any error in HSE06's gap passes into these energies. This capture is at the level (0/−1), 1.02 eV above the valence-band top and 1.65 eV below the conduction-band bottom. That isn't among the levels above, since the state at a charge of 0 misses being stable by 0.31 eV where it comes nearest. In that state the hole traps itself. 43% of its orbital is on one H, with 38% in all on three Te nearby. The H's 3 bonds to Mg, of 2.04 Å, lengthen by 0.33 Å. The H moves 0.28 Å relative to those neighbours.", "With the Fermi level at the valence-band top, the formation energy is 2.34 eV at a charge of 0. By these runs that charge is never stable.", "The remaining notes are on the crystal's structure and ground state.", "Another structure of this formula, one from Alexandria in space group I-42d, lies 12 meV per atom below the crystal."]}, "run_times": {"this_property": ["Our DFT code, r²SCAN single point, 2 runs (4 atoms): 6 s (108 k-points) and 11 s (450 k-points) on 4 vCPUs (AMD EPYC).", "Our DFT code, r²SCAN single point with band energies, 2 runs (4 atoms, 108 k-points): 6 s (bands at 7 k-points) and 11 s (bands at 68 k-points) on 4 vCPUs (AMD EPYC).", "Our DFT code, HSE06 single point (4 atoms, 108 k-points): 12 s on 16 vCPUs (AMD EPYC).", "Our DFT code, r²SCAN single point with band energies (4 atoms, 196 k-points, bands at 4 k-points): 8 s on 4 vCPUs (Intel Xeon).", "Our DFT code, r²SCAN DFPT Γ-point phonons, permittivity and Born charges with their ground state (4 atoms, 144 k-points, further k-points of its own for the field's response): 42 s on 4 vCPUs (AMD EPYC).", "pydefect, finite-size charge corrections, 19 runs: 2 to 3 s each on 4 vCPUs, summing to 40 s.", "Its runs, timed or not, include those on the perfect crystal, and any on an element, but not those behind its hull of competing phases."]}}